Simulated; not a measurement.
{"formula": "C7H2BrF4NO", "space_group": "P-1", "property": "refractive index and optical absorption", "method": {"name": "r²SCAN+rVV10 by independent particles, moved to HSE06's gap, without excitons, local fields, phonons or spin–orbit coupling", "program": "dft", "known_error": "In our tests on three crystals of molecules or rare-gas atoms the refractive index was 6 to 9% too high, partly because their relaxed cells are denser than the measured ones."}, "notes": ["Local fields, which are strong in a molecule or a molecular ion, would lower the index most along its bonds, and can halve the birefringence, though they hardly changed a carbonate's.", "The onsets rest on HSE06's gap, which is too narrow in such crystals, and leave out excitons, which lower a real edge and so take back much of that error, or reverse it. In our two tests, that gap lay 0.3 and 0.4 eV above the measured edge of absorption.", "The remaining notes are on the crystal's structure and ground state.", "In a crystal of molecules, the gap in r²SCAN+rVV10 was typically 35 to 45% narrower than by G₀W₀ in our tests."], "values": {"refractive_index_at_long_wavelengths": 1.83, "electronic_permittivity": 3.43, "refractive_index_at_589_nm": 1.91, "refractive_index_at_589_nm_by_polarisation": {"at 42° from a": 1.49, "at 27° from b": 1.87, "at 26° from c": 2.36}, "birefringence_at_long_wavelengths": 0.719, "birefringence_at_589_nm": 0.876, "abbe_number": 13, "onset_of_direct_absorption_at_1_per_μm_eV": 3.81, "onset_above_band_gap_eV": 0.12, "onset_of_direct_absorption_at_10_per_μm_eV": 3.83, "direct_absorption_at_589_nm_per_μm": 0, "efficiency_of_an_ideal_solar_cell_0.5_μm_thick_by_direct_absorption_percent": 0.2}, "structure": {"cell": {"a": 4.198, "b": 5.9, "c": 15.21, "alpha": 81.23, "beta": 83.19, "gamma": 86.78}, "sites": [["C", "2i", 0.0266, 0.4114, 0.319], ["C", "2i", 0.0289, 0.7289, 0.1962], ["C", "2i", 0.1123, 0.2956, 0.4045], ["C", "2i", 0.1165, 0.6315, 0.2789], ["C", "2i", 0.1525, 0.3895, 0.8512], ["C", "2i", 0.1614, 0.7021, 0.7293], ["C", "2i", 0.248, 0.6071, 0.8124], ["H", "2i", 0.0148, 0.1276, 0.4292], ["H", "2i", 0.4895, 0.3458, 0.5542], ["O", "2i", 0.3502, 0.2495, 0.5285], ["N", "2i", 0.2978, 0.3858, 0.4495], ["Br", "2i", 0.2696, 0.2579, 0.9626], ["F", "2i", 0.1225, 0.9394, 0.1626], ["F", "2i", 0.2643, 0.9102, 0.6947], ["F", "2i", 0.2946, 0.7559, 0.3192], ["F", "2i", 0.4282, 0.7264, 0.8537]], "relaxed_in": "r²SCAN+rVV10", "starting_structure": "a measured one from the Crystallography Open Database"}, "ground_state": {"method": "r²SCAN+rVV10", "program": "dft", "energy_above_hull_meV_per_atom": 397, "magnetic_order": "none"}, "notes_on_the_results": {"notes": ["Every transition is moved up by 0.79 eV, which makes the least direct gap 3.81 eV, as in HSE06. The band gap in HSE06 is 3.69 eV, and without phonons nothing is absorbed between the two.", "The transition across r²SCAN+rVV10's least direct gap, at Γ, is allowed: its Kane energy 2|p|²/m is 2.30 eV, as a mean over polarisations. That is summed over the 2 transitions within about 0.03 eV of the lowest.", "Some polarisation reaches 1 per μm at 3.81 eV, and at 4.08 eV all of them do, a spread of 0.26 eV. The first polarisation lies at 26° from c and the last at 41° from b, 87° apart.", "Up to 11 eV, the mean ε₂, smoothed by 0.1 eV, has peaks of 8.1 at 4.1 eV, 2.4 at 5.6 eV, 1.3 at 8.3 eV and 1.7 at 9.2 eV.", "The mean indices, the absorption, its onsets and the efficiency are from n and k averaged over the three principal polarisations, whose permittivities are the eigenvalues of the complex tensor. The electronic permittivity is the mean of those eigenvalues in the static limit, and so needn't be the mean index squared.", "At photon energies where a polarisation has a negative ε₁ and an ε₂ under 0.05, it reflects light and hardly absorbs it, so its k counts as zero in the absorption, the onsets and the efficiency."]}, "run_times": {"this_property": ["HSE06 single point with band energies (32 atoms, 32 k-points, bands at 6 k-points): 29 s on 16 vCPUs (AMD EPYC).", "r²SCAN+rVV10 single point with independent-particle optics (32 atoms, 60 k-points, 30-point k-mesh for the optics, 161 bands, k·p interpolation between the k-points): 19 s on 16 vCPUs (AMD EPYC).", "r²SCAN+rVV10 single point with independent-particle optics (32 atoms, 60 k-points, 1 k-point for the optics, 48 empty bands): 20 s on 16 vCPUs (AMD EPYC).", "Together these used 18 vCPU-minutes."]}}